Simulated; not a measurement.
{"formula": "C16H10O4", "space_group": "P-1", "property": "relaxed structure and formation energy", "method": {"name": "r²SCAN+rVV10", "program": "dft", "known_error": "On molecular and organic crystals with hydrogen in our tests, none with a Hubbard U, it put 14 formation energies 0.1 eV per atom below their measured enthalpies, and made volumes 5% too small, on average. Its competing phases and elements may have used any of our builds. Put on one zero, their energies agreed within 0.13 meV per atom in nine of ten, but about one magnetic run in fifty ended in another state."}, "notes": ["The hull is built from a list of measured and predicted phases of these elements, in the same method. Most of those were relaxed by a learned potential and then loosely by DFT, which in a few left the potential's cell as it was.", "The formation energy leaves out zero-point energy, which matters with so much hydrogen.", "The cohesive energy is relative to free atoms, and not to free molecules.", "An organic compound can lie far above the hull and still keep, since its bonds change only over high barriers.", "The groups are judged by their atoms' distances, and leave out bonds to metals.", "A label such as C1 counts that element's sites, in the structure's order.", "The formation energy is relative to graphite, H₂ molecules and O₂ molecules.", "Our list of phases has no other structure of this formula, so none was compared.", "In a crystal of molecules, the gap in r²SCAN+rVV10 was typically 35 to 45% narrower than by G₀W₀ in our tests."], "values": {"formation_energy_eV_per_atom": -0.177, "energy_above_hull_meV_per_atom": 271, "cohesive_energy_eV_per_atom": 5.45, "band_gap_eV": 2.84, "gap_is_direct": false, "least_direct_gap_eV": 2.94, "density_g_per_cm3": 1.65, "volume_Å3_per_atom": 8.91, "magnetic_order": "none", "covalent_groups_of_non_metals_per_formula_unit": {"C16H10O4": 1}, "dimensions_of_bonding": 0, "is_polar": false, "nearest_neighbours_Å": {"C–H": 1.08, "C–C": 1.36, "C–O": 1.37}, "neighbours": {"C1, C8, C9 and C13": "2 C at 1.36 to 1.40 Å and 1 O at 1.37 Å", "C2, C7, C11, C12, C14 and C15": "1 H at 1.08 to 1.09 Å and 2 C at 1.36 to 1.42 Å (C–C–C 118 to 121°)", "C3, C5, C6 and C10": "3 C at 1.42 to 1.44 Å", "C4 and C16": "2 H at 1.09 Å (112° apart) and 2 O at 1.43 to 1.44 Å (O–C–O 108°)", "H1, H2, H3, H4, H5, H6, H7, H8, H9 and H10": "1 C at 1.08 to 1.09 Å", "O1, O2, O3 and O4": "2 C at 1.37 to 1.44 Å (106 to 107° apart)"}, "lowest_mixture_of_other_formulas": [{"formula": "C", "share_of_atoms": 0.517}, {"formula": "H2O", "space_group": "R-3", "share_of_atoms": 0.4, "formation_energy_eV_per_atom": -1.067, "structure_is_from": "the Materials Project"}, {"formula": "CH4", "space_group": "I-43m", "share_of_atoms": 0.083, "formation_energy_eV_per_atom": -0.258, "structure_is_from": "the Materials Project"}], "energy_above_that_mixture_meV_per_atom": 271}, "structure": {"cell": {"a": 6.71, "b": 7.576, "c": 10.994, "alpha": 77.31, "beta": 78.85, "gamma": 88.07}, "sites": [["C", "2i", 0.016, 0.3899, 0.3564], ["C", "2i", 0.0317, 0.0968, 0.155], ["C", "2i", 0.0288, 0.3987, 0.832], ["C", "2i", 0.0408, 0.7907, 0.4487], ["C", "2i", 0.0437, 0.6992, 0.0395], ["C", "2i", 0.0947, 0.1925, 0.0276], ["C", "2i", 0.099, 0.4829, 0.2373], ["C", "2i", 0.1655, 0.8874, 0.7891], ["C", "2i", 0.1867, 0.5912, 0.5875], ["C", "2i", 0.2365, 0.3816, 0.7746], ["C", "2i", 0.2481, 0.6878, 0.9771], ["C", "2i", 0.2999, 0.181, 0.967], ["C", "2i", 0.3023, 0.7823, 0.8548], ["C", "2i", 0.3157, 0.4798, 0.6499], ["C", "2i", 0.3682, 0.2703, 0.8449], ["C", "2i", 0.4687, 0.9045, 0.6582], ["H", "2i", 0.0104, 0.254, 0.6281], ["H", "2i", 0.0643, 0.9369, 0.4271], ["H", "2i", 0.1412, 0.0173, 0.2038], ["H", "2i", 0.255, 0.459, 0.197], ["H", "2i", 0.3592, 0.6069, 0.0233], ["H", "2i", 0.402, 0.1002, 0.0215], ["H", "2i", 0.4745, 0.4672, 0.6093], ["H", "2i", 0.4338, 0.9759, 0.3613], ["H", "2i", 0.4933, 0.1727, 0.4161], ["H", "2i", 0.5262, 0.2611, 0.7996], ["O", "2i", 0.1064, 0.2615, 0.4362], ["O", "2i", 0.2283, 0.7036, 0.4698], ["O", "2i", 0.2612, 0.9607, 0.6677], ["O", "2i", 0.4891, 0.791, 0.7777]], "relaxed_in": "r²SCAN+rVV10", "before_relaxation": {"source": "a measured one from the Crystallography Open Database", "space_group": "P-1", "cell": {"a": 6.862, "b": 7.775, "c": 11.495, "alpha": 75.08, "beta": 77.12, "gamma": 86.46}, "sites": [["C", "2i", 0.0148, 0.3853, 0.3547], ["C", "2i", 0.0292, 0.101, 0.1449], ["C", "2i", 0.031, 0.4084, 0.83], ["C", "2i", 0.0386, 0.7862, 0.4517], ["C", "2i", 0.0411, 0.6911, 0.0438], ["C", "2i", 0.0935, 0.1998, 0.021], ["C", "2i", 0.0953, 0.4757, 0.2384], ["C", "2i", 0.1664, 0.8858, 0.8007], ["C", "2i", 0.1865, 0.598, 0.5896], ["C", "2i", 0.236, 0.3929, 0.7731], ["C", "2i", 0.2449, 0.6829, 0.9816], ["C", "2i", 0.2976, 0.1906, 0.9603], ["C", "2i", 0.2991, 0.7792, 0.864], ["C", "2i", 0.3125, 0.4896, 0.6507], ["C", "2i", 0.3648, 0.2812, 0.8427], ["C", "2i", 0.4666, 0.91, 0.6738], ["H", "2i", 0.0025, 0.2554, 0.6118], ["H", "2i", 0.0511, 0.9147, 0.4247], ["H", "2i", 0.1177, 0.0299, 0.1874], ["H", "2i", 0.2298, 0.4626, 0.204], ["H", "2i", 0.3375, 0.613, 0.0211], ["H", "2i", 0.3864, 0.1204, 0.003], ["H", "2i", 0.446, 0.479, 0.6131], ["H", "2i", 0.4489, 0.987, 0.3436], ["H", "2i", 0.4917, 0.1488, 0.3927], ["H", "2i", 0.4987, 0.2709, 0.8058], ["O", "2i", 0.1061, 0.2625, 0.4356], ["O", "2i", 0.2259, 0.7073, 0.4718], ["O", "2i", 0.2636, 0.9646, 0.6819], ["O", "2i", 0.4863, 0.7914, 0.7872]]}}, "measured": ["Measured at an unlisted temperature: a = 6.862 Å, b = 7.775 Å, c = 11.495 Å, α = 75.08°, β = 77.12° and γ = 86.46° (Acta Crystallographica E, 2008; COD 2217107). The relaxed volume is 7.4% smaller. In the measured cell, the relaxed fractional coordinates put every atom but H within 0.20 Å of its measured place, and every H within 0.37 Å. A measured place of H is often rough, above all where it was found with X-rays, which hardly see H and put it too near the atom that it is bonded to."], "notes_on_the_results": {"notes": ["DFT reaches this structure both by itself and after a learned potential has taken the relaxation's first steps. No distortion of lower symmetry was looked for, except any that an order of spins or orbitals brings, so the crystal may be unstable against one.", "Its volume ends 7% smaller than in the measured structure from which it began. The calculation leaves out thermal and zero-point expansion.", "The strongest bonds, judged by their lengths, form separate C₁₆H₁₀O₄ groups, and the shortest contact between those is H–H at 2.05 Å. Between atoms other than H it is C–O at 3.00 Å.", "No moments survive from a start with parallel spins.", "The band gap is indirect, from the zone-boundary point k = (0, 0.5, 0.5) to the zone-boundary point k = (0.5, 0, 0). The least direct gap lies at a point near k = (0.17, 0.23, 0.12). Here k is in the reciprocal axes of the conventional cell."]}, "run_times": {"relaxation_and_ground_state": ["The learned potential PET-MAD, first guess at the structure, which DFT may not use (60 atoms): 70 s on 4 vCPUs (AMD EPYC).", "r²SCAN+rVV10 single point, 2 runs (60 atoms, 18 k-points, spin-polarised): 30 to 32 s each on 16 vCPUs (Intel Xeon).", "r²SCAN+rVV10 relaxation, 5 runs (60 atoms): from 11 s (24 k-points, 2 steps) to 45 s (18 k-points, 14 steps) on 16 vCPUs, summing to 1.9 min.", "r²SCAN+rVV10 single point with band energies, 2 runs (60 atoms, 24 k-points): 37 s (bands at 59 k-points) and 38 s (bands at 107 k-points) on 16 vCPUs (Intel Xeon).", "Together these used 71 vCPU-minutes."]}}